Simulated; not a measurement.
{"formula": "CaSnO3", "space_group": "R-3", "property": "point defect", "of": {"defect": "interstitial Ca"}, "method": {"name": "r²SCAN supercell at one k-point, searched from several starting structures in PBEsol, relaxed in VASP, given its energies by single points in our DFT code, corrected for its size, and set against HSE06's band edges", "program": "VASP 6.6.1 for the supercells' structures, with our DFT code for their energies, our DFT code for the band edges and the permittivity, and pydefect 0.10.1 for the correction", "known_error": "This sort of defect wasn't checked systematically, but donors' levels deeper than 0.1 eV were 0.4 eV from measured ones on average, and anion vacancies' 0.6 eV; formation energies were 0.5 eV off for Schottky and Frenkel pairs, nearly all in halides, and a like calculation of neutral oxygen vacancies was 0.8 eV off. All those tests but the oxygen vacancies' had VASP's energies for the supercells, and not our DFT code's. The cells weren't relaxed again in our DFT code, which would usually change the energies only slightly."}, "notes": ["Charges from +2 to 0 were calculated, in a supercell of 60 atoms whose images lie 9.8 Å apart. There, at one mean-value k-point, away from Γ, VASP relaxed seven defect structures with PBEsol, and then, with r²SCAN, the best at each charge that the defect held. A relaxation stops, often at its first step in the second functional, once it is predicted to gain under 4 meV more in the first or 8 meV in the second, and that gain is counted. One that runs out of steps may have up to 50 meV left. The size correction (after Kumagai and Oba) uses a static permittivity of 10.1.", "Only its likeliest places were calculated, so a lower one may have been missed. Only the nearest neighbours are listed, so longer bonds may be left out. HSE06 often makes so wide a gap too narrow, by a few tenths of an eV or, in the widest, by over 2 eV, so levels may lie further from one edge or both than is given, and one just inside the true gap may be missed. The edges' error also passes into the formation energies of charged states, and of those with a shallow or localised carrier.", "The remaining notes are on the crystal's structure and ground state.", "A real form can lie above another if it is made at high pressure or temperature. DFT can also misrank two forms, as r²SCAN puts rutile above anatase, and hcp Co above bcc.", "The gap in r²SCAN is typically 20 to 30% too narrow, by our tests."], "caution": "Some of these results are doubtful; see the notes after them.", "structure": {"cell": {"a": 5.502, "c": 15.3}, "sites": [["Ca", "6c", 0, 0, 0.1376], ["Sn", "6c", 0, 0, 0.3456], ["O", "18f", 0.0195, 0.3885, 0.924]], "relaxed_in": "r²SCAN", "starting_structure": "a measured one from the Crystallography Open Database"}, "values": {"host_band_gap_eV": 4.79, "stable_charges": null, "transition_levels": [{"charges": "+2/+1", "above_valence_band_eV": null, "below_conduction_band_eV": null}, {"charges": "+1/0", "above_valence_band_eV": null, "below_conduction_band_eV": null}], "formation_energy_with_fermi_level_at_valence_band_top_eV": {"+2": -3.85, "+1": null, "0": 4.74}, "formation_energy_with_fermi_level_in_mid_gap_eV": 0.94, "growth_for_these_energies": {"favours_the_defect": "most", "chemical_potentials_from_elements_at_0_K_eV": {"Ca": -3.82}, "in_equilibrium_with": ["elemental Sn", "solid Ca₂SnO₄ from the Materials Project"]}, "opposite_growth": {"chemical_potentials_from_elements_at_0_K_eV": {"Ca": -5.73}, "in_equilibrium_with": ["O₂ gas at 1000 K and 1 bar", "solid SnO₂ from the Materials Project"], "adds_to_formation_energy_eV": 1.91}, "unpaired_electrons": {"+2": 0, "+1": 1, "0": 0}}, "ground_state": {"method": "r²SCAN", "program": "our DFT code", "energy_above_hull_meV_per_atom": 13, "magnetic_order": "none"}, "notes_on_the_results": {"notes": ["Aligned by the mean electrostatic potential, HSE06's valence-band top lies 0.77 eV below r²SCAN's, and its conduction-band bottom 0.23 eV above r²SCAN's, whose gap is 3.80 eV with the supercell's settings. These values leave out spin–orbit coupling, which hardly changes the ground state's gap. Unless it is said below, a deep level stays put while those edges move, so its depth changes by that edge's shift.", "The formation energies and levels are from single points in our DFT code with r²SCAN, at the same k-point, on the structures that VASP relaxed: the perfect cell's and the defect's at charges of +2 and 0, and also as the trapped electron distorts it. The elements' energies are our DFT code's too, as the chemical potentials are. The structures, the spins, the orbitals that decide which states count and the relaxation that follows a capture are VASP's. So are r²SCAN's own gap and band edges above.", "The charges' crossing (+2/0) lies 4.30 eV above the valence-band top.", "At a charge of +2, it has 6 O at 2.26 Å and 2 Sn at 2.72 Å. At a charge of 0, it has 6 O at 2.33 to 2.41 Å and 2 Sn at 2.63 to 2.81 Å. At a charge of +1 the defect has the localised electron. 38% of its orbital is on one Sn, with 39% in all on four O nearby. The Sn's 6 bonds to O, of 2.02 to 2.15 Å, lengthen by between 0.03 and 0.31 Å.", "From its element at 0 K, whatever else that would form, it costs 3.82 eV less.", "The following capture's numbers are only for information, and aren't settled, since the energy of one of its two charges isn't. At a charge of +1 the defect can capture a hole from the valence-band top, which frees 3.98 eV. The atoms then move, by 2.8 amu^½ Å in mass-weighted distance, and give 1.70 eV to phonons, so the emission peaks at 2.28 eV. Of that relaxation, 0.37 eV is the correction for the cell's size, mostly for the ions' polarisation beyond it. The motion and its forces are only those within the cell. By the forces that set off that motion, the phonons' mean energy is 53 meV, and so the Huang–Rhys factor is 32. That makes the band 0.70 eV wide at half its height in the cold, and 0.80 eV at 300 K. The two states' parabolas cross 0.77 eV up, which is the classical barrier to capture without light. Any error in HSE06's gap passes into these energies.", "No run was made at a negative charge, since the search stops where PBEsol shows no level of the defect's own for more electrons, so such a state isn't ruled out.", "At a charge of +1 the electron is loosely trapped. In our tests such ones came out up to 1.1 eV deeper than in HSE06, so that charge's energy and levels aren't settled.", "These numbers aren't settled, and are only for information. The charges that came out stable are +2, +1 and 0. With the Fermi level at the valence-band top, the formation energy came out at 0.13 eV at a charge of +1. A localised carrier's energy is from an orbital of the distorted cell without it, and moves with its band edge from r²SCAN to HSE06. Counted from the valence-band top, the runs put the level (+2/+1) at 3.98 eV and the level (+1/0) at 4.61 eV.", "O₂ is taken as no richer than at 1000 K and 1 bar, and all else is at 0 K. With the Fermi level less than 1.93 eV above the valence-band top its energy is below zero, so it would form until it had pushed the Fermi level back.", "The remaining notes are on the crystal's structure and ground state.", "The crystal lies 13 meV per atom above another structure of this formula, a measured one (COD 9015404) in space group Pnma."]}, "run_times": {"this_property": ["Our DFT code, HSE06 single point with band energies (10 atoms, 50 k-points, bands at 2 k-points): 24 s on 16 vCPUs (AMD EPYC).", "Our DFT code, r²SCAN single point with band energies, 2 runs (10 atoms, 196 k-points): 8 s (bands at 4 k-points) and 12 s (bands at 16 k-points) on 4 vCPUs.", "Our DFT code, r²SCAN DFPT Γ-point phonons, permittivity and Born charges with their ground state (10 atoms, 4×4×4 k-mesh, further k-points of its own for the field's response): 13 s on 16 vCPUs (AMD EPYC).", "pydefect, finite-size charge corrections, 11 runs: 2 to 3 s each on 4 vCPUs (AMD EPYC), summing to 24 s.", "Our DFT code, r²SCAN single point, 4 runs (1 k-point): from 17 s (61 atoms, charged cell) to 41 s (60 atoms) on 4 vCPUs (Intel Xeon), summing to 96 s.", "Its runs, timed or not, include those on the perfect crystal, and any on an element, but not those behind its hull of competing phases."]}}